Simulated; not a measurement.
{"formula": "Ni3Zn2Ga", "space_group": "P-3m1", "property": "relaxed structure and formation energy", "method": {"name": "r²SCAN", "program": "dft", "known_error": "On alloys and other crystals with few anions or none in our tests, it missed measured formation enthalpies by 0.05 eV per atom and volumes by 1.5% on average. Its competing phases and elements may have used any of our builds. Put on one zero, their energies agreed within 0.13 meV per atom in nine of ten, but about one magnetic run in fifty ended in another state."}, "notes": ["A learned potential took the relaxation's first steps, and DFT finished it. No distortion of lower symmetry was looked for, except any that an order of spins or orbitals brings, so the crystal may be unstable against one.", "The hull is built from a list of measured and predicted phases of these elements, in the same method. Most of those were relaxed by a learned potential and then loosely by DFT, which in a few left the potential's cell as it was.", "In our tests the cohesive energies of 22 transition metals missed by 0.4 eV per atom on average, and a compound carries its elements' errors in proportion.", "The states at the Fermi level are averaged over about 0.1 eV.", "A label such as Ni1 counts that element's sites, in the structure's order.", "The formation energy is relative to ferromagnetic fcc Ni, hcp Zn and α-Ga.", "Our list of phases has no other structure of this formula, so none was compared."], "structure": {"cell": {"a": 4.041, "c": 4.955}, "sites": [["Ni", "1a", 0, 0, 0], ["Ni", "2d", "1/3", "2/3", 0.3411], ["Zn", "2d", "1/3", "2/3", 0.842], ["Ga", "1b", 0, 0, 0.5]], "relaxed_in": "r²SCAN", "before_relaxation": {"source": "a calculated one from the Alexandria database", "space_group": "P-3m1", "cell": {"a": 4.099, "c": 5.027}, "sites": [["Ni", "1a", 0, 0, 0], ["Ni", "2d", "1/3", "2/3", 0.3415], ["Zn", "2d", "1/3", "2/3", 0.8426], ["Ga", "1b", 0, 0, 0.5]]}}, "values": {"formation_energy_eV_per_atom": -0.305, "energy_above_hull_meV_per_atom": 5, "cohesive_energy_eV_per_atom": 3.6, "band_gap_eV": 0.0, "states_at_fermi_level_per_eV_per_atom": 0.55, "unenhanced_sommerfeld_coefficient_mJ_per_K2_per_mol_of_atoms": 1.3, "density_g_per_cm3": 8.92, "volume_Å3_per_atom": 11.68, "magnetic_order": "none", "dimensions_of_bonding": 3, "is_polar": false, "nearest_neighbours_Å": {"Ni–Ga": 2.46, "Ni–Zn": 2.46}, "neighbours": {"Ni1": "6 Zn at 2.46 Å, 2 Ga at 2.48 Å and 6 Ni at 2.88 Å", "Ni2": "3 Ga at 2.46 Å, 5 Zn (1 at 2.47, 1 at 2.48 and 3 at 2.50 Å) and 6 Ni (3 at 2.81 and 3 at 2.88 Å)", "Zn": "8 Ni at 2.46 to 2.50 Å, 3 Zn at 2.81 Å and 3 Ga at 2.88 Å", "Ga": "8 Ni (6 at 2.46 and 2 at 2.48 Å) and 6 Zn at 2.88 Å"}, "lowest_mixture_of_other_formulas": [{"formula": "Ni6Zn5Ga", "space_group": "P2/m", "share_of_atoms": 0.752, "formation_energy_eV_per_atom": -0.286, "structure_is_from": "Alexandria"}, {"formula": "Ni3ZnGa3", "space_group": "Ia-3d", "share_of_atoms": 0.139, "formation_energy_eV_per_atom": -0.393, "structure_is_from": "the Materials Project"}, {"formula": "Ni13Ga9", "space_group": "C2/m", "share_of_atoms": 0.109, "formation_energy_eV_per_atom": -0.376, "structure_is_from": "the Materials Project"}], "energy_above_that_mixture_meV_per_atom": 5}, "notes_on_the_results": {"notes": ["The relaxed crystal is itself among the listed phases, one from Alexandria.", "No lower state came from starting with parallel or opposed spins. The first, coarse run had moments, which died in the relaxation."]}, "run_times": {"relaxation_and_ground_state": ["The learned potential PET-OMat, first guess at the structure, which DFT may not use (6 atoms): 12 s on 4 vCPUs (AMD EPYC).", "r²SCAN single point, 12 runs: from 4 s (6 atoms, 576 k-points, light settings) to 14 s (6 atoms, 525 k-points, spin-polarised, light settings) on 4 vCPUs, summing to 91 s.", "r²SCAN single point, 2 runs (12 atoms, 288 k-points, spin-polarised, light settings): 6 s each on 16 vCPUs (AMD EPYC).", "r²SCAN relaxation, 2 runs (6 atoms, 486 k-points, spin-polarised): 8 s (6 steps) and 13 s (5 steps) on 16 vCPUs.", "r²SCAN single point with band energies (6 atoms, 800 k-points, bands at 359 k-points): 22 s on 4 vCPUs (Intel Xeon).", "Together these used 17 vCPU-minutes."]}}